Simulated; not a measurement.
{"step": "Al(C2H5)3* → Al(C2H5)2* + C2H5*", "covered_by": "CO*, 8 in the cell, or 7.4 a nm²", "face": "RuAl(100)", "about": "Part of a network of reactions for the thermal atomic layer deposition of RuAl on itself. The slab was cut from the crystal at rev-vdW-DF2's lattice (a = 2.993 Å), and is 8.8 Å thick, with its lowest 57% of atoms held and Al outermost. In rev-vdW-DF2 it had the lowest surface energy of 8 endings of 5 low-index faces that aren't polar, each in its smallest cell, at chemical potentials midway between those of the film's equilibria with its two neighbouring solids. In rev-vdW-DF2's tests of this slab with Cl, CO and an adatom, a finer k-mesh than the energies' moved an energy of adsorption by up to 0.02 eV (0.9%), a wider cell (where the site was the same) by 0.02 eV (0.9%), and more held layers by 0.02 eV (1.2%), where the percentages are of those energies' mean size.", "method": "Plane-wave PAW DFT in our DFT code. rev-vdW-DF2 made the structures and vibrations, from starts that learned potentials proposed, and r²SCAN+rVV10, optB88-vdW and RPBE are single points on those structures. optB88-vdW is close kin to rev-vdW-DF2, so their agreement shows little. RPBE has no dispersion, so it binds large fragments too weakly, to the slab and to each other. A star marks what is adsorbed. Energies are electronic, with no zero-point energy unless they say so. PET-MAD ran with D3 dispersion. The slab is Al48Ru36, with its lowest 48 atoms held, in a cell of 1.07 nm² by 27.5 Å, with a dipole correction. Its k-mesh is 2×2 shifted for structures and 3×3 for energies, which are extrapolated from a Gaussian smearing of 0.2 eV. Each energy had a search for lower electronic states. rev-vdW-DF2's also tested for a magnet, and the other methods have spin only where it found one. In a bond or a structure the slab's atoms are marked (s) and the layer's (l), and z is from the slab's highest atom under the layer alone. Atoms count as bonded within 1.22 times the sum of their covalent radii plus 0.1 Å, and hollows of different stacking aren't told apart. Wavenumbers are with the slab held still, so by the reduced mass the stretch of a bond to one of its atoms is too low, by up to about half where that atom is much the lighter. The layer is held still too, so the stretch of a heavy atom's bond to one of its light atoms can be several times too low. The layer's copies are spectators, and whatever the equation names is added to them. Every structure has that same count, which stay whole on the slab but are arranged anew, and its energy is taken against the layer alone, as its own search arranged it, which needn't be the lowest way. What is added can squeeze the spectators into the rest of a small cell, which can cost more than on a wide face at this coverage. Only a metal atom that is added, bare or in a complex, may bond to spectators, and not if one of its ligands is their like. Any other bond to one counts as another species, and so as another step. Whether such a layer would form, or last at a process's temperature, isn't tested here. Each reactant and product is at its lowest found, in a cell of its own with the whole layer. But Al(C2H5)3* was sought by landing the free molecule, so a lower form may lie behind a barrier. A path may pass through such a form, and the values still count from the given one.", "the_layer_alone_in_rev-vdW-DF2": {"copies_by_their_bonds": {"C to 1 Al": 8}}, "search": "The learned potential PET-MAD began 18 scans and 40 guesses with the bonds half made, tried tops in 80 further arrangements of the spectators, and refined the lowest. DFT tried 1 of its lowest paths, and a lower one may exist. Moves between sites, of the spectators too, are taken to be faster than the step.", "known_errors": ["Against 15 barriers of small molecules on Ru, Rh, Ir and NiAl, derived from measurements (three are those of functionals that match molecular beams, one of them RPBE), the mean absolute error was 0.41 eV (46% of the mean size) in rev-vdW-DF2, 0.50 (55%) in r²SCAN+rVV10, 0.35 (39%) in optB88-vdW and 0.16 (18%) in RPBE. On average rev-vdW-DF2 put the 7 from the gas 0.56 eV (77%) too low, the 5 splittings on the surface 0.29 eV (31%) too low and the 3 recombinations 0.28 eV (22%) too high. In rev-vdW-DF2, 29 differences between them of over 0.2 eV (0.87 on average) were 58% off, and 86% had the right sign. So rev-vdW-DF2 missed our pass mark (0.2 eV and 25%, with differences under 50% off and 85% right in sign). RPBE met it. Trends between faces are barely tested. No measured case had a halogen, a precursor or a large ligand, or was on Mo or a silicide.", "In all 26 whole reactions that were checked against tabulated enthalpies (of metal halides, carbonyls and RuO₄), all four methods put the way from the gaseous precursor to the film too far uphill, by a mean 1.6 to 1.9 eV a molecule (47% to 57% of the mean size). Their spread doesn't show this error, and how it's shared among the steps is unknown.", "That check is of clean faces. Among spectators only two values were checked, water's binding among O on Ru and CO's barrier to burning among O on Rh (with 0.44 of a layer, against the measured 0.5), and the mean absolute error was 0.18 eV (20% of the mean size) in rev-vdW-DF2, 0.33 (37%) in r²SCAN+rVV10, 0.18 (21%) in optB88-vdW and 0.27 (30%) in RPBE. These are too few for a pass.", "A lower arrangement may exist. A fragment that is no step's reactant has seldom had such a start.", "Of 161 random states and tops on covered faces, a search twice as long from another seed found one lower by over 0.1 eV for 29 (18%), by 1.12 eV at most, and only a higher one for 25. It found one for 1 of the 2 that had none.", "In 14 random cases with no spin in the narrower cells, VASP's r²SCAN+rVV10 gave the saddles' heights over their two ends within 0.008 eV of this program's on average (1.0% of their mean size), and 0.04 eV at worst."], "outcome": "The top is a saddle that was converged on DFT's forces, with a negative curvature along its mode. DFT relaxations from its two sides gave the structures before and after it. Those could stop at 0.05 eV/Å, so either may be a shelf and no true minimum. The Al–C distance is already 2.57 Å in the minimum before this saddle, which is past what counts as a bond. ", "top_above_the_reactants_eV": {"covered": {"rev-vdW-DF2": 0.64, "r²SCAN+rVV10": 0.59, "optB88-vdW": 0.79, "RPBE": 1.45, "range": "0.86 eV, 99% of their mean size (0.20 eV without RPBE)"}, "clean": {"rev-vdW-DF2": 0.79, "r²SCAN+rVV10": 0.95, "optB88-vdW": 0.74, "RPBE": 0.7}}, "top_above_the_free_molecule_eV": {"covered": {"rev-vdW-DF2": -0.56, "r²SCAN+rVV10": -0.84, "optB88-vdW": -0.58, "RPBE": 2.57, "range": "3.41 eV, 300% of their mean size (0.28 eV without RPBE)", "signs": "differ, but only by RPBE's"}, "clean": {"rev-vdW-DF2": -0.9, "r²SCAN+rVV10": -0.94, "optB88-vdW": -0.95, "RPBE": 0.4}}, "rise_of_the_top_from_the_clean_face_eV": {"rev-vdW-DF2": 0.34, "r²SCAN+rVV10": 0.1, "optB88-vdW": 0.37, "RPBE": 2.17, "range": "2.07 eV, 278% of their mean size (0.27 eV without RPBE)", "signs": "agree"}, "rates": {"about": "By transition-state theory, at kT/h over the highest in free energy of the top and the two sides, with no tunnelling, diffusion or count of equivalent paths. Where two fragments meet, a constant is per site, and is to be multiplied by both coverages. The adsorbate's atoms vibrate harmonically on a rigid slab, with imaginary modes and those under 50 cm⁻¹ raised to that, which understates the entropy of what is loosely bound. They leave out the layer's own vibrations and the entropy of its arrangements. The products apart have no energy here, so no rise to them is counted.", "°C": [200, 300, 400], "forward": {"rev-vdW-DF2_zero_point_change_to_the_top_eV": 0.04, "rev-vdW-DF2_prefactor_over_the_top_at_300_°C_per_s": "3.0e+12", "log10_rate_constant_per_s": {"rev-vdW-DF2": [5.2, 6.5, 7.4], "r²SCAN+rVV10": [5.7, 6.9, 7.7], "optB88-vdW": [3.6, 5.1, 6.2], "RPBE": [-3.4, -0.7, 1.3], "range": [9.1, 7.6, 6.4], "range_without_RPBE": [2.1, 1.8, 1.5]}}, "from_the_gas": {"about": "Of an ideal gas that is trapped at every collision, and then either leaves or takes this step, on 15 sites a nm². It assumes a free way to where the path begins, which may be a ready hole in the layer, so the real chance may be orders of magnitude lower.", "collisions_per_site_and_s_at_10_Pa": [7600.0, 6900.0, 6300.0], "log10_chance_per_collision_if_the_way_in_is_free": {"rev-vdW-DF2": [-2.1, -2.8, -3.4], "r²SCAN+rVV10": [0.0, -0.5, -1.3], "optB88-vdW": [-1.8, -2.7, -3.2], "RPBE": [-35.3, -30.3, -26.8], "range": [35.3, 29.8, 25.5], "range_without_RPBE": [2.1, 2.3, 2.1]}}}, "in_rev-vdW-DF2": {"apart": {"Al(C2H5)3*": "no bond to the slab; Al to a spectator's O"}, "along_the_path": {"before": {"eV_against_the_top_on_the_structures_mesh": -0.14, "parting_Al1–C16_Å": 2.57, "bonded": "C to 1 Al; Al to a spectator's O"}, "top": {"eV_against_the_top_on_the_structures_mesh": 0.0, "parting_Al1–C16_Å": 3.37, "bonded": "C to 1 Al; Al to a spectator's O"}, "after": {"eV_against_the_top_on_the_structures_mesh": -0.24, "parting_Al1–C16_Å": 4.31, "bonded": "C to 1 Al; Al to a spectator's O; Al to a spectator's C"}}, "at_the_top": {"bonds_to_the_slab_Å": {"C16–Al(s)": [2.05]}, "own_bonds_Å": {"Al1–C2": 1.95, "C2–C5": 1.55, "Al1–C9": 1.96, "C9–C12": 1.54, "C16–C19": 1.53}, "bader_charge_e": 0.15, "bader_charges_e": {"Al1": 2.28, "C2": -0.7, "C5": 0.03, "C9": -0.69, "C12": 0.04, "C16": -0.62, "C19": 0.03}, "work_function_eV": {"the_layer_alone": 4.66, "with_it": 4.4}, "wavenumbers_cm-1": "43i 49 59 71 85 102 108 140 143 159 177 205 210 214 230 242 288 376 407 558 593 603 650 677 882 899 911 917 933 939 955 982 989 1130 1178 1181 1206 1210 1212 1366 1368 1370 1393 1402 1416 1440 1443 1447 1451 1455 1458 2861 2898 2907 2920 2924 2931 2933 2941 2973 2978 2979 2985 2993 2998 3042", "to_the_nearest_spectators_Å": ["Al1–O(l) 1.79", "H21–O(l) 2.47", "H18–C(l) 2.51"], "structure_Å": "Al1 0.00 0.00 3.31; C2 1.64 0.10 4.36; H3 2.41 -0.55 3.93; H4 1.44 -0.29 5.38; C5 2.14 1.56 4.46; H6 1.38 2.23 4.90; H7 2.40 1.98 3.48; H8 3.04 1.64 5.08; C9 -1.82 0.45 3.88; H10 -1.84 1.54 4.04; H11 -2.52 0.26 3.04; C12 -2.30 -0.27 5.15; H13 -1.64 -0.06 6.01; H14 -3.32 0.04 5.43; H15 -2.32 -1.36 5.03; C16 -0.83 -3.08 2.21; H17 0.24 -2.91 2.48; H18 -1.33 -2.11 2.37; C19 -1.44 -4.13 3.14; H20 -2.49 -4.34 2.89; H21 -0.91 -5.08 3.09; H22 -1.42 -3.81 4.20; Al(s) -0.87 -3.32 0.17; O(l) 0.19 -0.30 1.55; O(l) 0.04 -7.36 3.09; C(l) -3.79 -1.88 1.92"}}, "notes": ["Al(C2H5)3* is bound differently on the clean face (Al to 4 Al and 1 Ru; C to 1 Al (×2)), so the two faces' values are of unlike states.", "The two faces' tops are bound in unlike ways, so their difference includes a change of path.", "In RPBE the reactant lies above the free molecule at this structure, so barriers and rates from that state mean little there."], "doubts": ["The barrier to getting through the layer from the gas has no estimate here, and may be what limits this step."], "notes_on_the_results": {"doubts": ["The top, with the layer, moves an atom of the slab by about 0.76 Å, so it doesn't simply lie on the face as that was cut."]}, "run_times": ["a search for a fragment's layers with the learned potential PET-MAD (132 atoms): 3,800 s on 16 vCPUs (AMD EPYC).", "anneals by molecular dynamics, and relaxations with a learned potential, and not DFT (100 atoms): 120 s on one shared H100.", "relaxations with a learned potential, and not DFT (100 atoms): 2 s on one shared H100.", "rev-vdW-DF2 relaxation of a slab in our DFT code, 5 runs (100 atoms): 58 to 139 s each on 16 vCPUs (AMD EPYC).", "rev-vdW-DF2 single point on a slab in our DFT code, with a search for lower electronic states, 4 runs (100 to 122 atoms): 39 to 426 s each on 16 vCPUs (AMD EPYC, Intel Xeon).", "a search for a fragment's poses with the learned potential PET-MAD (106 atoms): 1,202 s on 16 vCPUs (AMD EPYC).", "a search for a step's saddles with the learned potential PET-MAD, 2 runs (106 to 122 atoms): 1,718 to 2,076 s each on 16 vCPUs (AMD EPYC).", "a search for a fragment's poses among spectators with the learned potential PET-MAD (122 atoms): 1,437 s on 16 vCPUs (AMD EPYC).", "rev-vdW-DF2 search for a saddle and its ends in our DFT code, with the learned potential PET-MAD choosing the steps, 3 runs (122 atoms): 237 to 2,231 s each on 16 vCPUs (AMD EPYC, Intel Xeon).", "r²SCAN+rVV10 single point on a slab in our DFT code, with a search for lower electronic states, 2 runs (100 to 122 atoms): 135 to 363 s each on 16 vCPUs (AMD EPYC, Intel Xeon).", "optB88-vdW single point on a slab in our DFT code, with a search for lower electronic states, 2 runs (100 to 122 atoms): 59 to 82 s each on 16 vCPUs (Intel Xeon).", "RPBE single point on a slab in our DFT code, with a search for lower electronic states, 2 runs (100 to 122 atoms): 31 to 40 s each on 16 vCPUs (AMD EPYC).", "rev-vdW-DF2 force constants of an adsorbate by finite differences in our DFT code, 4 runs (122 atoms): 477 to 699 s each on 16 vCPUs (AMD EPYC, Intel Xeon)."]}